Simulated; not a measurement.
{"formula": "La2Mg4NiPd", "space_group": "Amm2", "property": "orbital make-up of the electronic states", "method": {"name": "r²SCAN, with Löwdin's projections of the states", "program": "our DFT code", "known_error": "In our tests on 61 crystals, our DFT code and VASP agreed within 0.05 eV on a centre and 1 point on a share nine times in ten, but another choice of orbitals often changes a share by 10 to 60% of itself, and typically moves a centre by 0.1 eV, or by 0.3 for an early metal's d and 0.7 for a metal's p."}, "notes": ["Our DFT code projects the states on free atoms' orbitals, made orthogonal by Löwdin's method, and our own script averages over energy, so counts and shares are approximate.", "A shell's centre is the mean energy of the middle 80% of its filled states, over all its element's atoms, and its marks are the means around their 10% and 90% points. Its count includes its share of the bonds, so a formally empty shell has one too.", "Energies are from the Fermi level, and states are counted down to −12 eV, or −17 for La 5d. A shell may have gaps between its marks, so its centre is a mean and needn't be a level. Weight in a distant band can pull a mark far out, and the centre too.", "Densities of states are of both spins, and are converged to about 5%, except beside narrow peaks and in dips. Those at the Fermi level are averaged over about 0.1 eV, so beside a steep edge they take in its tail.", "The rest of the states lies in shells that aren't named, such as most elements' outer s, or in no orbital, as between the atoms. Most metals' empty p shells aren't projected on, so their neighbours' counts and shares take in part of that weight.", "The d shell of La is wide enough to take in part of the neighbours' states, so its weight in the filled states and at the Fermi level can be too high.", "The f shell of La is empty in the free atom, so its count is mixed in from other states, and its weight in the filled states and at the Fermi level depends much on the projection."], "values": {"filled_shells": {"La 5d": {"electrons_per_atom": 2.7, "centre_eV": -1.75, "lower_mark_eV": -3.9, "upper_mark_eV": -0.3}, "La 4f": {"electrons_per_atom": 0.2, "centre_eV": -1.28, "lower_mark_eV": -3.4, "upper_mark_eV": -0.2}, "Ni 3d": {"electrons_per_atom": 9.0, "centre_eV": -1.57, "lower_mark_eV": -2.1, "upper_mark_eV": -1.0}, "Pd 4d": {"electrons_per_atom": 9.4, "centre_eV": -3.41, "lower_mark_eV": -3.9, "upper_mark_eV": -2.6}}, "states_at_the_fermi_level_per_eV_per_atom": 0.56, "mean_states_per_eV_per_atom_in_ranges_from_the_fermi_level": {"−1.5 to 0 eV": 0.77, "−0.3 to 0 eV": 0.62, "0 to 0.3 eV": 0.48, "0 to 1.5 eV": 0.64}, "shares_at_the_fermi_level_percent": {"La 5d": 47, "Ni 3d": 9, "La 4f": 5, "Pd 4d": 2, "the rest": 38}, "states_at_the_fermi_level_per_eV_per_atom_of_its_element": {"La 5d": 1.04, "La 4f": 0.1, "Ni 3d": 0.39, "Pd 4d": 0.1}}, "structure": {"cell": {"a": 8.313, "b": 4.313, "c": 10.304}, "sites": [["La", "2a", 0, 0, 0], ["La", "2b", 0.5, 0, 0.1165], ["Mg", "4c", 0.1905, 0, 0.7129], ["Mg", "4c", 0.299, 0, 0.4011], ["Ni", "2a", 0, 0, 0.2777], ["Pd", "2b", 0.5, 0, 0.8345]], "relaxed_in": "r²SCAN", "starting_structure": "a calculated one from the Open Quantum Materials Database"}, "ground_state": {"method": "r²SCAN", "program": "our DFT code", "energy_above_hull_meV_per_atom": 3, "magnetic_order": "none"}, "notes_on_the_results": {"notes": ["Within 1.5 eV of the Fermi level the density of states, per eV and atom and averaged over about 0.1 eV, is highest (2.09) at the lower end of that range. Within 1.5 eV of the Fermi level it is lowest (0.40) at +1.20 eV."]}, "run_times": {"this_property": ["Our DFT code, r²SCAN single point with density of states (8 atoms, 405 k-points, 2,312-point k-mesh for the density of states): 49 s on 16 vCPUs (AMD EPYC)."]}}